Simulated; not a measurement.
{"formula": "La2CrGa6", "space_group": "Fm-3m", "property": "orbital make-up of the electronic states", "method": {"name": "r²SCAN, with Löwdin's projections of the states", "program": "our DFT code", "known_error": "In our tests on 61 crystals, our DFT code and VASP agreed within 0.05 eV on a centre and 1 point on a share nine times in ten, but another choice of orbitals often changes a share by 10 to 60% of itself, and typically moves a centre by 0.1 eV, or by 0.3 for an early metal's d and 0.7 for a metal's p."}, "notes": ["Our DFT code projects the states on free atoms' orbitals, made orthogonal by Löwdin's method, and our own script averages over energy, so counts and shares are approximate.", "A shell's centre is the mean energy of the middle 80% of its filled states, over all its element's atoms, and its marks are the means around their 10% and 90% points. Its count includes its share of the bonds, so a formally empty shell has one too.", "Energies are from the Fermi level, and states are counted down to −12 eV, or −17 for La 5d, Cr 3d, Ga 4s and Ga 4p. A shell may have gaps between its marks, so its centre is a mean and needn't be a level. Weight in a distant band can pull a mark far out, and the centre too.", "Densities of states are of both spins, and are converged to about 5%, except beside narrow peaks and in dips. Those at the Fermi level are averaged over about 0.1 eV, so beside a steep edge they take in its tail.", "The rest of the states lies in shells that aren't named, such as most elements' outer s, or in no orbital, as between the atoms. Most metals' empty p shells aren't projected on, so their neighbours' counts and shares take in part of that weight.", "The d shell of La is wide enough to take in part of the neighbours' states, so its weight in the filled states and at the Fermi level can be too high.", "The f shell of La is empty in the free atom, so its count is mixed in from other states, and its weight in the filled states and at the Fermi level depends much on the projection.", "The remaining notes are on the crystal's structure and ground state.", "r²SCAN puts the magnetic metals Cr, Fe and Co too low in energy beside many of their compounds, so one that has been made can seem unstable, most of all where that element is among its competing phases.", "r²SCAN can give a metal moments that are too large, or that the real one lacks, and can choose the wrong order."], "caution": "The crystal's structure or ground state is in some doubt; see the notes after the results.", "values": {"filled_shells": {"La 5d": {"electrons_per_atom": 2.3, "centre_eV": -2.42, "lower_mark_eV": -6.4, "upper_mark_eV": -0.5}, "La 4f": {"electrons_per_atom": 0.2, "centre_eV": -1.5, "lower_mark_eV": -4.6, "upper_mark_eV": -0.2}, "Cr 3d": {"electrons_per_atom": 5.0, "centre_eV": -1.78, "lower_mark_eV": -3.2, "upper_mark_eV": -0.7}, "Ga 4s": {"electrons_per_atom": 1.1, "centre_eV": -5.96, "lower_mark_eV": -9.5, "upper_mark_eV": -2.9}, "Ga 4p": {"electrons_per_atom": 2.0, "centre_eV": -2.72, "lower_mark_eV": -7.6, "upper_mark_eV": -0.7}}, "states_at_the_fermi_level_per_eV_per_atom": 0.38, "mean_states_per_eV_per_atom_in_ranges_from_the_fermi_level": {"−1.5 to 0 eV": 0.62, "−0.3 to 0 eV": 0.38, "0 to 0.3 eV": 0.33, "0 to 1.5 eV": 0.4}, "shares_at_the_fermi_level_percent": {"Ga 4p": 39, "La 5d": 33, "Cr 3d": 18, "La 4f": 4, "Ga 4s": 3, "the rest": 3}, "states_at_the_fermi_level_per_eV_per_atom_of_its_element": {"La 5d": 0.57, "La 4f": 0.075, "Cr 3d": 0.61, "Ga 4s": 0.017, "Ga 4p": 0.23}}, "structure": {"cell": {"a": 9.067}, "sites": [["La", "8c", 0.25, 0.25, 0.25], ["Cr", "4a", 0, 0, 0], ["Ga", "24e", 0.2897, 0, 0]], "relaxed_in": "r²SCAN", "starting_structure": "a guess, made by putting other elements into a known structure and scaling its cell"}, "ground_state": {"method": "r²SCAN", "program": "our DFT code", "energy_above_hull_meV_per_atom": 18, "magnetic_order": "antiferromagnetic"}, "notes_on_the_results": {"notes": ["Within 1.5 eV of the Fermi level the density of states, per eV and atom and averaged over about 0.1 eV, is highest (1.13) at the lower end of that range. Within 1.5 eV of the Fermi level it is lowest (0.26) at +0.65 eV.", "The remaining notes are on the crystal's structure and ground state.", "In its magnetic order, a distortion strains the crystal by up to 0.5% and shifts atoms by up to 0.02 Å, which is averaged out in the structure that is given."]}, "run_times": {"this_property": ["Our DFT code, r²SCAN single point with density of states (18 atoms, 7×7×7 k-mesh, 12×12×12 k-mesh for the density of states, spin-polarised): 2.4 min on 16 vCPUs (AMD EPYC)."]}}